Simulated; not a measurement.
{"formula": "Ti2Ag", "space_group": "Cmcm", "property": "magnetic ground state among collinear orders", "method": {"name": "r²SCAN", "program": "dft", "known_error": "On metals with no moment on V to Ni or in an f shell in our tests, it told rightly whether a magnet has a net moment or is an antiferromagnet in 4 of 7, gave moments to 7 of 18 that have no magnetic order, and made weak magnets' moments several times too large. Its competing phases and elements may have used any of our builds. Put on one zero, their energies agreed within 0.13 meV per atom in nine of ten, but about one magnetic run in fifty ended in another state."}, "notes": ["The moments are spins alone, and a site's is that within a sphere whose radius is about 0.4 of its atom's shortest bond.", "A label such as Ti1 counts that element's sites, in the structure's order.", "r²SCAN can give a metal moments that are too large, or that the real one lacks, and can choose the wrong order."], "caution": "Some of these results are doubtful; see the notes after them.", "structure": {"cell": {"a": 2.835, "b": 15.311, "c": 4.748}, "sites": [["Ti", "4c", 0, 0.1166, 0.25], ["Ti", "4c", 0, 0.7787, 0.25], ["Ag", "4c", 0, 0.4479, 0.25]], "relaxed_in": "r²SCAN", "starting_structure": "a calculated one from the Open Quantum Materials Database"}, "values": {"magnetic_order": "antiferromagnetic", "kind_of_order_is_decided_in_this_method": true, "net_moment_μB_per_formula_unit": 0.0, "site_moments_μB": {"Ti1": [0.75, -0.75], "Ti2": [0.4, -0.4], "Ag": [0.04, -0.04]}, "list_of_orders": [{"order": "the ground state's order (spins opposed in all of the Ti1–Ti2 pairs at 2.82 Å, none at 2.88 Å and none of the Ti1–Ti1 pairs at 4.26 Å)", "energy_meV_per_magnetic_atom": -5.7}, {"order": "spins opposed in all of the Ti1–Ti2 pairs at 2.82 Å, half at 2.88 Å and half of the Ti1–Ti1 pairs at 4.26 Å (0.2 to 0.6 μB on Ti)", "energy_meV_per_magnetic_atom": -2.2}, {"order": "parallel spins (0.7 μB on only half of the Ti)", "energy_meV_per_magnetic_atom": 0}]}, "ground_state": {"method": "r²SCAN", "program": "dft", "energy_above_hull_meV_per_atom": 63}, "notes_on_the_results": {"notes": ["By their coarse meshes of k-points, the list's energies can be several meV off.", "The crystal lies 63 meV per atom above another structure of this formula, one from the Materials Project in space group I4/mmm.", "Spins are parallel out to 2.84 Å, and opposed in half of the Ti1–Ti2 pairs at 2.86 Å and in all of the Ti2–Ti2 pairs at 2.90 Å. The spins form alternating (100) layers, 1.4 Å apart.", "This is the lowest state found from ten collinear starts. The list's distances and energies, per Ti, are from rougher runs with fewer k-points, on the structure relaxed from parallel spins. With the two compared states relaxed and with the full k-points, this state lies 5.5 meV per Ti below parallel spins. The list leaves out further states, from +1.5 up."]}}